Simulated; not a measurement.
{"material": "amorphous Hf₅₈Ti₃₃Si₉ oxide", "family": "amorphous high-κ oxides", "design": {"base": "Hf", "second": "Si", "second_percent": 9, "third": "Ti", "third_percent": 33, "fourth": null, "fourth_percent": 0, "nitrogen": 0}, "nominal_atomic_percent": {"Hf": 19.33, "O": 66.67, "Si": 3.0, "Ti": 11.0}, "method": "One cell of this glass, which learned potentials quenched from the melt and DFT then relaxed. One cell's values scatter about the glass's. Springs kept the hot anions from pairing. So fast a quench leaves more disorder than a real glass has, and the composition may really crystallise or unmix. VASP then calculated the cells in r²SCAN+rVV10 at one k-point, without spin. A cell counts as relaxed if no force is over 0.15 eV/Å. A learned potential proposes how the ions follow a strain or a field, and directions in which it slides are pinned. That can leave one cell's modulus a fifth too high. The moduli are Voigt's averages, an upper bound. Neighbours are counted within 1.32 times the cation's usual distance to its three nearest anions, and their means are over the cations. The mean bond length averages each kind of bond's median. The formation energy is from the elements' crystals and molecules, whose runs had their own cutoff and k-meshes, with no correction. The electrons' responses are plain r²SCAN's. The spectrum is of independent electrons on a finer mesh, with the empty bands raised by HSE06's shift. Tauc's line is fitted where α is 30,000 to 200,000 per cm, and no gap is given where it ends well below the cells' lowest transitions. The index is at 633 nm, from ε∞ in a finite field, with that spectrum's dispersion.", "check_against_measurements": {"summary": "Against measurements on dense films and bulk glasses of oxides and oxynitrides, this method's mean error, and its root-mean-square error in a change, were: density 1% low and 5% (45 cases); Young's modulus 18% low and 21% (29 cases); index 1% high and 3% (34 cases); dielectric constant κ 3% low and 37% (76 cases); Tauc gap 13% low and 23% (31 cases, and 1 with no value). Over amorphous materials of all sorts, they were 1% high and 2% for 50 bond lengths, and 1% high and 13% for 53 coordination numbers. No formation energy or thermal conductivity was compared.", "properties": {"density": {"bar": "met", "least_change_taken_as_resolved": "12%"}, "Young's modulus": {"bar": "missed, with an error in a change of 21% (23% among films), against a bar of 11% and 64% for predicting no change", "least_change_taken_as_resolved": "26%"}, "refractive index": {"bar": "missed, with an error in a change of 4.1% among films, against a bar of 3.5% and 19% for predicting no change", "least_change_taken_as_resolved": "7%"}, "dielectric constant κ": {"bar": "missed, with an error in a change of 37% (45% among films), against a bar of 15% and 90% for predicting no change", "least_change_taken_as_resolved": "57%"}, "Tauc gap": {"bar": "missed, with an error in a change of 23%, against a bar of 9% and 39% for predicting no change", "least_change_taken_as_resolved": "26%"}, "mean bond length": {"bar": "missed, with an error in a change of 2.7% among films, against a bar of 2% and 22% for predicting no change", "least_change_taken_as_resolved": "4%"}, "mean coordination number": {"bar": "missed, with an error in a change of 13% (15% among films), against a bar of 10% and 69% for predicting no change", "least_change_taken_as_resolved": "17%"}}}, "atoms_in_the_cell": {"Hf": 20, "O": 68, "Si": 3, "Ti": 11}, "density_g_per_cm3": 7.275, "youngs_modulus_gpa": 134.507, "mean_coordination": 6.0, "mean_bond_length_angstrom": 2.023, "formation_energy_ev_per_atom": -3.519, "static_dielectric_constant": 23.934, "refractive_index": 2.172, "tauc_gap_ev": 4.191, "bulk_modulus_gpa": 125.638, "shear_modulus_gpa": 50.889, "electronic_dielectric_constant": 4.532, "hse06_gap_between_levels_at_gamma_ev": 4.34, "failures": [], "structure_from_the_learned_potential": {"cubic_cell_side_angstrom": 10.68, "positions_angstrom": {"Hf": [[1.254, 9.881, 3.188], [5.613, 8.943, 8.674], [0.776, 6.825, 4.939], [8.203, 7.744, 5.394], [7.277, 1.405, 7.398], [0.45, 10.231, 6.402], [8.593, 6.167, 2.523], [9.708, 4.709, 7.438], [3.261, 4.787, 7.023], [9.716, 4.515, 10.562], [3.808, 1.148, 5.444], [8.115, 3.271, 4.695], [5.325, 5.819, 4.494], [4.193, 10.039, 1.223], [10.653, 7.713, 8.356], [2.074, 2.027, 0.742], [6.562, 5.117, 7.447], [4.279, 2.088, 8.459], [7.344, 9.488, 1.581], [6.616, 2.244, 0.466]], "O": [[1.635, 0.596, 8.198], [7.973, 7.656, 1.271], [5.397, 6.332, 0.13], [0.967, 8.208, 2.137], [7.193, 10.025, 7.96], [10.264, 9.877, 8.579], [9.669, 7.138, 4.026], [7.859, 3.35, 7.076], [3.062, 2.61, 6.708], [3.865, 8.072, 8.005], [8.965, 1.62, 3.057], [5.537, 8.916, 2.419], [6.484, 8.792, 5.452], [1.619, 8.098, 9.629], [1.187, 4.159, 6.98], [5.289, 3.668, 0.263], [8.79, 10.569, 0.557], [2.871, 2.572, 9.732], [2.539, 10.635, 0.094], [4.194, 7.631, 4.569], [6.043, 0.302, 0.892], [0.316, 1.201, 10.449], [2.798, 3.802, 1.6], [8.022, 9.801, 3.469], [1.366, 3.24, 4.153], [8.017, 1.169, 5.336], [8.71, 1.067, 8.847], [3.949, 1.415, 1.659], [6.305, 2.494, 2.527], [10.545, 5.796, 9.144], [5.398, 1.433, 6.688], [3.921, 2.563, 3.916], [10.255, 10.462, 4.46], [10.53, 5.964, 1.319], [10.454, 1.473, 6.745], [10.55, 6.446, 6.689], [7.088, 6.713, 3.829], [8.918, 7.916, 9.356], [4.99, 6.071, 6.52], [3.529, 4.781, 4.953], [0.808, 0.864, 2.168], [6.45, 4.279, 5.191], [9.63, 8.777, 6.416], [1.809, 0.76, 5.266], [8.041, 5.352, 0.68], [3.983, 9.817, 5.75], [0.216, 3.216, 1.071], [3.174, 9.831, 2.938], [10.193, 3.272, 8.889], [4.648, 5.194, 2.692], [8.077, 6.076, 6.43], [6.2, 1.841, 9.16], [9.887, 3.736, 5.567], [5.23, 0.515, 3.928], [2.613, 6.418, 0.87], [8.053, 5.151, 8.961], [8.532, 2.718, 0.433], [1.455, 8.672, 4.926], [4.942, 3.952, 7.959], [6.392, 7.033, 8.516], [4.218, 10.637, 8.581], [2.341, 6.529, 6.237], [6.868, 8.904, 10.235], [3.064, 5.655, 8.892], [1.681, 8.911, 7.332], [4.215, 8.72, 10.336], [8.597, 4.343, 3.172], [1.619, 5.908, 3.267]], "Si": [[1.259, 6.646, 1.798], [8.794, 0.383, 4.105], [4.941, 1.786, 2.924]], "Ti": [[2.718, 4.144, 3.436], [0.941, 2.731, 5.868], [9.886, 1.654, 1.315], [8.56, 9.847, 9.404], [5.158, 9.186, 4.29], [4.368, 5.043, 0.927], [10.52, 1.434, 8.742], [2.531, 9.927, 9.019], [3.211, 8.138, 6.286], [7.315, 6.758, 10.2], [3.162, 7.134, 9.826]]}}, "structure_relaxed_by_dft": {"cubic_cell_side_angstrom": 10.634, "positions_angstrom": {"Hf": [[1.305, 9.907, 3.237], [5.603, 8.916, 8.649], [0.771, 6.816, 4.914], [8.15, 7.729, 5.328], [7.283, 1.418, 7.38], [0.465, 10.168, 6.371], [8.57, 6.129, 2.499], [9.597, 4.69, 7.373], [3.21, 4.745, 6.994], [9.731, 4.487, 10.51], [3.775, 1.162, 5.459], [7.903, 3.191, 4.519], [5.269, 5.836, 4.477], [4.221, 10.01, 1.228], [10.607, 7.671, 8.302], [2.084, 2.033, 0.734], [6.502, 5.135, 7.42], [4.299, 2.097, 8.447], [7.363, 9.436, 1.601], [6.626, 2.25, 0.496]], "O": [[1.658, 0.572, 8.113], [7.996, 7.62, 1.234], [5.47, 6.284, 0.159], [0.999, 8.213, 2.18], [7.185, 9.978, 7.922], [10.236, 9.835, 8.514], [9.632, 7.093, 3.984], [7.783, 3.362, 7.048], [3.088, 2.59, 6.741], [3.823, 8.069, 8.024], [8.847, 1.506, 2.984], [5.548, 8.872, 2.417], [6.383, 8.688, 5.471], [1.583, 8.084, 9.634], [1.115, 4.12, 6.836], [5.263, 3.631, 0.298], [8.808, 10.513, 0.582], [2.834, 2.574, 9.666], [2.553, 10.589, 0.119], [4.109, 7.61, 4.509], [6.077, 0.332, 0.97], [0.343, 1.161, 10.385], [2.798, 3.809, 1.576], [7.992, 9.63, 3.549], [1.314, 3.219, 4.024], [7.962, 1.131, 5.314], [8.697, 1.068, 8.834], [3.985, 1.44, 1.657], [6.328, 2.547, 2.637], [10.498, 5.761, 9.068], [5.399, 1.413, 6.692], [3.882, 2.556, 3.925], [10.222, 10.425, 4.438], [10.52, 5.953, 1.302], [10.382, 1.437, 6.709], [10.459, 6.407, 6.63], [7.047, 6.673, 3.771], [8.866, 7.888, 9.283], [4.914, 6.098, 6.498], [3.496, 4.768, 4.939], [0.824, 0.89, 2.168], [6.35, 4.259, 5.141], [9.588, 8.733, 6.36], [1.795, 0.727, 5.165], [8.042, 5.304, 0.662], [3.942, 9.775, 5.764], [0.264, 3.185, 1.02], [3.229, 9.822, 2.958], [10.149, 3.257, 8.821], [4.621, 5.176, 2.684], [8.007, 6.052, 6.359], [6.22, 1.851, 9.165], [9.72, 3.633, 5.471], [5.241, 0.529, 3.954], [2.633, 6.423, 0.891], [8.012, 5.145, 8.905], [8.536, 2.712, 0.44], [1.469, 8.652, 4.93], [4.912, 3.975, 7.958], [6.357, 7.017, 8.482], [4.231, 10.603, 8.612], [2.299, 6.493, 6.236], [6.847, 8.931, 10.216], [3.004, 5.637, 8.854], [1.66, 8.825, 7.327], [4.226, 8.65, 10.335], [8.589, 4.286, 3.114], [1.624, 5.891, 3.266]], "Si": [[1.276, 6.653, 1.81], [8.737, 0.325, 4.104], [4.94, 1.803, 2.956]], "Ti": [[2.699, 4.137, 3.406], [0.746, 2.755, 5.712], [9.862, 1.594, 1.277], [8.529, 9.811, 9.35], [5.106, 9.155, 4.265], [4.361, 5.037, 0.924], [10.512, 1.434, 8.677], [2.522, 9.887, 8.997], [3.207, 8.077, 6.275], [7.307, 6.709, 10.16], [3.122, 7.127, 9.783]]}}, "run_times": ["melt and quench on the learned potential PET-MAD-S 1.6 (with VASP's single points, to correct its pressure), 6 runs (99 to 102 atoms): 7,117 to 8,362 s each on 4 vCPUs (AMD EPYC).", "r²SCAN+rVV10 relaxation in VASP, 6 runs (99 to 102 atoms): 370 to 2,966 s each on 16 vCPUs (AMD EPYC, Intel Xeon).", "r²SCAN response to a field in VASP, 4 runs (99 to 102 atoms): 1,689 to 2,673 s each on 16 vCPUs (AMD EPYC, Intel Xeon).", "r²SCAN+rVV10 force constants in VASP, 4 runs (99 to 102 atoms): 881 to 2,260 s each on 16 vCPUs (AMD EPYC, Intel Xeon).", "r²SCAN+rVV10 elastic constants in VASP, 6 runs (99 to 102 atoms): 1,069 to 3,431 s each on 16 vCPUs (AMD EPYC, Intel Xeon).", "HSE06 levels in VASP, 4 runs (99 to 102 atoms): 187 to 385 s each on 16 vCPUs (AMD EPYC, Intel Xeon).", "r²SCAN optical spectrum in VASP, 4 runs (99 to 102 atoms): 658 to 1,050 s each on 16 vCPUs (AMD EPYC, Intel Xeon)."]}